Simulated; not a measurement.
{"material": "amorphous SiO₂", "defect": "interstitial Cl", "method": "These results are calculated by density functional theory, in the hybrid HSE06 unless a key names another functional. The film is modelled by 6 periodic cells, with no surface, which were chosen from 12 for a low energy, a wide gap and few dangling bonds. First the learned potential PET-MAD-S 1.6 quenched them from the melt at about 80 K/ps, with springs to keep hot anions from pairing. r²SCAN then aged each by keeping whichever of over 100 local disturbances lowered it, and r²SCAN+rVV10 relaxed it to zero stress. Plain r²SCAN then relaxed its atoms once more. Each site is a random hollow of a cell. The film only relaxes about the defect, and isn't melted or annealed with it, so an impurity that was there during growth may be bonded otherwise. The search can move the defect by a bond or more, and to another place at each charge. Our plane-wave PAW DFT code relaxed each charge at fixed volume and spin, first in r²SCAN (500 eV) from distorted starts and from the neighbouring charges' structures, and then in HSE06 (450 eV) from the best of those, at the k-point (¼, ¼, ¼), with Γ too for the band edges. Spin–orbit coupling and zero-point motion are left out. Charged cells have Kumagai and Oba's correction, and vertical levels that of Gake et al., both in our own code, with the film's dielectric constants from perturbation theory in r²SCAN, at Γ in one to three of its cells.", "known_error": "In our tests, mostly on vacancies, H and main-group guests in oxides and nitrides, a site's thermodynamic level in HSE06 moved by 0.05 eV in VASP at the same structures (root mean square), by 0.2 in a cell four times as large, and by 0.2 with 60% more starts, which moved a mean of six sites by 0.1. Most hardly moved, and a few by 1 eV or more. Those starts moved HSE06's vertical levels by 0.4 eV, and formation energies in both HSE06 and r²SCAN by 0.2, apart from two sites in Si₃N₄. Where we compared them, HSE06's gaps of such cells lay from about 1.5 eV under measured ones (SiO₂ and AlN) to about 1 over (Nb₂O₅), so whether a level near an edge is in a real film's gap isn't settled.", "check_against_measurements": "In HSE06, eleven vertical levels in amorphous oxides were 0.9 eV from measured absorption, photoemission and detrapping energies (root mean square), which misses our bar of 0.6, though an absorption also has the attraction that these leave out. The error in a change was 1.2 eV, against 2.1 for predicting none. HSE06's thermodynamic levels in two silicate glasses failed against redox potentials in melts: under 80% of pairs were in order, and changes were worse than predicting none. A melt compensates each charge and these cells don't, and the errors follow the defect's charge, by about 1 eV for each unit.", "warnings": ["Some of these results are doubtful; see the notes after them."], "definitions": "A level is the Fermi level at which two relaxed charges are equal in energy, whatever barrier lies between them. A vertical level keeps the atoms of its first charge, and has no attraction between electron and hole. Each method's edges are its own highest filled and lowest empty levels of the same cell with nothing added. They can be tail states, and they and the film's own traps can lie on the miscoordinated atoms that a fast quench leaves. U is the level at which a charge gains an electron less that at which it loses one. It is given only at sites where every carrier is on or beside the defect, so its mean needn't be the difference of the mean levels. A carrier counts as spread if under about half of it lies in a sphere of 15 atoms' volume. So small a cell can't hold a shallow, hydrogen-like state. A state with no unpaired electron is spin-restricted. Each method has its own state of each charge, which is the lowest that it found, except that one with a spread carrier has to be 0.7 eV lower to count, and one with a carrier trapped elsewhere 0.5 eV. Charges that weren't tried can be lower, as the film itself can trap further carriers. A bond is any contact within 0.45 Å of the covalent radii's sum that no third atom bridges at over 80°. Formation energies have the Fermi level at the method's own valence edge, and exchange atoms with Cl₂ molecules. They leave out what the glass itself gained, where undoing the defect shows a gain. An atom's spin or share is that in its Voronoi cell.", "charges_tried": ["+1", "0", "−1"], "site": "2 of 6", "place_angstrom": [1.66, 10.99, 2.69], "the_host_cells_atoms_by_number_of_bonds_in_r2scan": {"O": {"2": 72}, "Si": {"4": 36}}, "structure_before_relaxing_made_from_the_r2scan_host": {"lattice_angstrom": [[11.727, 0.015, -0.007], [0.015, 11.403, 0.171], [-0.007, 0.171, 11.573]], "positions_angstrom": {"O1": [3.82, 2.45, 1.67], "O2": [4.86, 1.62, 11.24], "O3": [5.85, 9.45, 1.54], "O4": [7.17, 10.68, 3.38], "O5": [0.85, 3.22, 7.81], "O6": [8.36, 8.76, 2.03], "O7": [6.43, 3.31, 5.99], "O8": [9.11, 4.17, 11.43], "O9": [11.18, 3.27, 10.03], "O10": [3.22, 9.47, 1.35], "O11": [8.32, 3.77, 4.19], "O12": [1.16, 5.36, 11.24], "O13": [7.91, 1.78, 7.53], "O14": [8.79, 6.46, 0.84], "O15": [11.63, 5.28, 2.88], "O16": [5.78, 6.83, 11.23], "O17": [3.09, 5.37, 9.44], "O18": [7.32, 2.04, 10.7], "O19": [3.64, 5.29, 0.4], "O20": [8.17, 5.28, 6.36], "O21": [9.35, 11.15, 6.89], "O22": [2.46, 0.52, 0.26], "O23": [4.16, 6.84, 4.23], "O24": [1.59, 3.27, 2.78], "O25": [9.71, 1.6, 11.51], "O26": [4.35, 0.02, 2.32], "O27": [10.11, 4.2, 7.78], "O28": [1.82, 3.36, 5.32], "O29": [9.74, 2.1, 5.67], "O30": [3.39, 2.97, 7.4], "O31": [10.5, 1.63, 8.13], "O32": [2.71, 7.66, 7.98], "O33": [7.91, 6.12, 9.99], "O34": [2.26, 5.29, 6.94], "O35": [10.15, 9.5, 11.03], "O36": [11.37, 3.28, 1.02], "O37": [10.45, 6.17, 10.46], "O38": [9.48, 6.71, 3.33], "O39": [6.07, 1.78, 3.05], "O40": [0.41, 8.67, 6.94], "O41": [2.91, 10.07, 10.35], "O42": [8.49, 11.21, 10.05], "O43": [2.39, 10.21, 7.74], "O44": [5.48, 5.63, 2.1], "O45": [10.49, 5.0, 5.21], "O46": [3.56, 0.79, 8.89], "O47": [9.61, 8.83, 5.98], "O48": [8.69, 1.38, 3.32], "O49": [3.83, 4.37, 3.79], "O50": [10.86, 8.05, 1.54], "O51": [5.88, 4.16, 11.47], "O52": [2.65, 8.63, 5.55], "O53": [0.72, 6.24, 8.84], "O54": [0.58, 7.9, 10.9], "O55": [0.8, 9.96, 0.5], "O56": [4.88, 9.89, 8.46], "O57": [7.2, 9.56, 7.13], "O58": [11.51, 7.32, 4.8], "O59": [6.25, 5.4, 4.52], "O60": [7.83, 11.16, 0.94], "O61": [7.63, 8.71, 10.56], "O62": [7.03, 0.81, 5.27], "O63": [10.34, 6.71, 7.13], "O64": [10.8, 2.86, 3.47], "O65": [5.33, 1.24, 7.14], "O66": [3.54, 1.84, 4.09], "O67": [5.32, 2.93, 9.14], "O68": [4.46, 9.29, 3.81], "O69": [5.12, 8.33, 6.26], "O70": [9.31, 9.15, 8.58], "O71": [6.15, 7.63, 8.66], "O72": [2.7, 3.19, 10.94], "Si73": [8.33, 0.85, 11.11], "Si74": [0.28, 6.41, 10.38], "Si75": [0.06, 3.68, 2.53], "Si76": [5.88, 2.74, 10.65], "Si77": [4.47, 9.85, 2.3], "Si78": [10.8, 6.07, 4.03], "Si79": [5.82, 8.86, 7.63], "Si80": [11.47, 8.79, 0.22], "Si81": [9.37, 1.3, 7.03], "Si82": [6.67, 1.8, 6.49], "Si83": [3.46, 10.57, 8.91], "Si84": [10.33, 3.1, 11.4], "Si85": [8.88, 9.63, 10.06], "Si86": [6.84, 7.34, 10.1], "Si87": [11.11, 3.1, 8.43], "Si88": [3.4, 1.83, 0.23], "Si89": [8.82, 9.66, 7.13], "Si90": [2.02, 8.8, 7.04], "Si91": [7.33, 9.98, 1.93], "Si92": [4.92, 5.55, 3.63], "Si93": [2.36, 10.31, 0.25], "Si94": [4.12, 8.26, 4.99], "Si95": [10.93, 7.91, 6.2], "Si96": [4.49, 1.52, 2.82], "Si97": [7.23, 0.81, 3.68], "Si98": [7.3, 4.45, 5.26], "Si99": [9.41, 2.56, 4.17], "Si100": [9.04, 5.75, 11.09], "Si101": [2.69, 3.24, 3.97], "Si102": [2.24, 6.15, 8.3], "Si103": [2.64, 4.81, 10.9], "Si104": [4.38, 2.0, 8.19], "Si105": [9.36, 7.51, 1.93], "Si106": [5.25, 5.38, 0.51], "Si107": [9.77, 5.28, 6.65], "Si108": [2.07, 3.68, 6.87], "Cl109": [1.66, 10.99, 2.69]}}, "gap_in_hse06_ev": 7.51, "gap_in_r2scan_ev": 6.36, "levels": [{"charges": "+1/0", "above_valence_edge_in_hse06_ev": 1.64, "below_conduction_edge_in_hse06_ev": 5.87, "above_valence_edge_in_r2scan_ev": 0.66}, {"charges": "0/−1", "above_valence_edge_in_hse06_ev": 3.38, "below_conduction_edge_in_hse06_ev": 4.13, "above_valence_edge_in_r2scan_ev": 2.52}], "vertical_levels": [{"from_charge": "+1", "to_charge": "0", "above_valence_edge_in_hse06_ev": 5.26, "below_conduction_edge_in_hse06_ev": 2.26}, {"from_charge": "0", "to_charge": "−1", "above_valence_edge_in_hse06_ev": 4.61, "below_conduction_edge_in_hse06_ev": 2.9}, {"from_charge": "−1", "to_charge": "0", "above_valence_edge_in_hse06_ev": 1.43, "below_conduction_edge_in_hse06_ev": 6.08}], "u_by_charge_in_hse06_ev": {"0": 1.74}, "states_in_hse06": [{"charge": "+1", "unpaired_electrons": 0, "carriers": "on or beside the defect", "lowest_of_the_charges_tried_at_fermi_levels": "below 1.64 eV", "formation_energy_in_hse06_ev": -0.35, "formation_energy_in_r2scan_ev": 0.39, "correction_included_in_hse06_ev": 0.56, "bonds_of_the_added_Cl": "O at 1.70 Å", "new_bonds_between_anions": ["O66–Cl109 at 1.70 Å"], "unpaired_electrons_tried_in_either_method": [0, 2], "starts": {"HSE06": 1, "r²SCAN": 30}, "largest_force_ev_per_angstrom": 0.02, "relaxed_positions_of_atoms_that_moved_over_0.15_angstrom": {"O1": [3.68, 2.32, 1.77], "O23": [4.07, 6.63, 4.37], "O26": [4.19, -0.14, 2.53], "O29": [9.83, 2.01, 5.6], "O31": [10.62, 1.59, 8.05], "O49": [3.96, 4.19, 3.76], "O65": [5.45, 1.25, 7.25], "O66": [3.42, 1.77, 4.13], "O68": [4.48, 8.98, 3.67], "Si96": [4.46, 1.37, 2.78], "Cl109": [2.89, 11.98, 5.38]}}, {"charge": "0", "unpaired_electrons": 1, "carriers": "on or beside the defect", "lowest_of_the_charges_tried_at_fermi_levels": "above 1.64 eV and below 3.38 eV", "formation_energy_in_hse06_ev": 1.29, "formation_energy_in_r2scan_ev": 1.04, "bonds_of_the_added_Cl": "none", "atoms_with_most_spin": [{"atom": "Cl109", "spin": 0.92}], "unpaired_electrons_tried_in_either_method": [1], "starts": {"HSE06": 1, "r²SCAN": 33}, "largest_force_ev_per_angstrom": 0.016, "relaxed_positions_of_atoms_that_moved_over_0.15_angstrom": {"Cl109": [-0.89, 10.98, 3.28]}}, {"charge": "−1", "unpaired_electrons": 0, "lowest_of_the_charges_tried_at_fermi_levels": "above 3.38 eV", "formation_energy_in_hse06_ev": 4.67, "formation_energy_in_r2scan_ev": 3.56, "correction_included_in_hse06_ev": 0.28, "bonds_of_the_added_Cl": "Si at 2.15 Å", "other_minima": [{"uncorrected_energy_over_this_in_hse06_ev": 0.38, "unpaired_electrons": 0}], "unpaired_electrons_tried_in_either_method": [0], "starts": {"HSE06": 2, "r²SCAN": 22}, "largest_force_ev_per_angstrom": 0.045, "relaxed_positions_of_atoms_that_moved_over_0.15_angstrom": {"O1": [3.52, 2.3, 1.71], "O3": [5.65, 9.8, 1.37], "O5": [0.68, 2.91, 7.67], "O6": [7.87, 8.57, 2.09], "O10": [3.06, 9.48, 1.24], "O13": [7.68, 1.69, 7.52], "O14": [8.5, 6.3, 0.94], "O15": [11.35, 5.26, 2.79], "O17": [3.02, 5.54, 9.53], "O22": [2.46, 0.49, 0.04], "O23": [4.04, 6.7, 4.33], "O24": [1.47, 3.43, 2.98], "O26": [3.92, -0.1, 2.64], "O28": [1.98, 3.7, 5.48], "O29": [9.5, 2.15, 5.69], "O30": [3.24, 3.24, 7.75], "O31": [10.21, 1.66, 8.18], "O32": [2.73, 7.65, 7.81], "O34": [1.61, 5.34, 7.39], "O37": [10.48, 6.29, 10.76], "O38": [9.17, 6.62, 3.45], "O39": [5.8, 1.66, 2.98], "O40": [0.48, 8.69, 6.77], "O41": [3.13, 10.01, 10.24], "O48": [8.45, 1.46, 3.31], "O49": [3.92, 4.31, 3.68], "O50": [10.42, 7.99, 1.68], "O52": [2.73, 8.76, 5.45], "O53": [0.8, 6.93, 9.38], "O54": [0.59, 7.83, 11.88], "O55": [0.77, 9.99, -0.13], "O56": [4.94, 9.94, 8.28], "O58": [11.39, 7.31, 4.68], "O62": [6.8, 0.84, 5.24], "O65": [5.06, 1.54, 6.98], "O66": [3.36, 1.9, 4.2], "O68": [4.54, 9.0, 3.56], "Si74": [0.31, 6.63, 10.89], "Si77": [4.27, 9.85, 2.23], "Si78": [10.6, 6.07, 3.98], "Si80": [11.37, 9.01, 0.67], "Si81": [9.16, 1.3, 7.02], "Si82": [6.51, 1.89, 6.43], "Si91": [7.16, 10.0, 1.92], "Si93": [2.32, 10.28, 0.01], "Si96": [4.19, 1.43, 2.9], "Si97": [7.02, 0.81, 3.65], "Si101": [2.66, 3.37, 4.07], "Si102": [2.05, 6.38, 8.54], "Si104": [4.28, 2.14, 8.25], "Si105": [9.0, 7.42, 2.02], "Si108": [1.89, 3.78, 7.07], "Cl109": [-0.28, 10.37, 2.34]}}], "notes_on_the_results": {"warnings": ["HSE06 often shares a hole between two O in silica, as at five of our six sites of Al there, where spin resonance finds it on one."]}}